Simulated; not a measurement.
{"formula": "HfSnS4", "space_group": "P2/m", "property": "infrared spectrum", "method": {"name": "r²SCAN+rVV10, from the harmonic vibrations at Γ and the Born charges, with the response to a field in r²SCAN", "program": "dft", "known_error": "In our tests of r²SCAN on 200 measured infrared and Raman lines of 41 crystals, half of the frequencies were within 1.6% and nine in ten within 7%, soft ones worst, but no intensity was compared with a measurement."}, "notes": ["By symmetry, the optical modes are 4Ag + 2Bg, seen in Raman spectra alone; and 3Au + 6Bu, seen in infrared spectra alone.", "Only a few kinds of bond are examined in naming a mode's motion, so it may also stretch others.", "The lines are at their harmonic, transverse frequencies. Stability away from Γ wasn't calculated. Intensities are areas, averaged over directions and for a mole of the formula as it's written. A relative one has the largest as 100, and is null where symmetry forbids the line. Brackets give the direction of the field that is absorbed. Only the main shares of the kinetic energy are given.", "The values leave out spin–orbit coupling."], "caution": "Some of these results are doubtful; see the notes after them.", "values": {"infrared_active_lines": 9, "strongest_line_cm-1": 161, "its_intensity_km_per_mol": 1385, "total_intensity_km_per_mol": 3260, "highest_polar_longitudinal_frequency_cm-1": 342, "lines": [{"frequency_cm-1": 48, "symmetry": "Bu (⊥ b)", "relative_intensity": 0, "raman_active": false, "kinetic_energy": "Sn 49%, Hf 42%"}, {"frequency_cm-1": 61, "symmetry": "Au (∥ b)", "relative_intensity": 6, "raman_active": false, "kinetic_energy": "Hf 49%, Sn 38%"}, {"frequency_cm-1": 123, "symmetry": "Bu (⊥ b)", "relative_intensity": 8, "raman_active": false, "kinetic_energy": "Hf 44%, S 31%, Sn 25%"}, {"frequency_cm-1": 161, "symmetry": "Bu (⊥ b)", "relative_intensity": 100, "raman_active": false, "kinetic_energy": "S 66%, Sn 30%", "motion": "stretches Sn–S"}, {"frequency_cm-1": 174, "symmetry": "Au (∥ b)", "relative_intensity": 97, "raman_active": false, "kinetic_energy": "S 77%", "motion": "stretches Hf–S"}, {"frequency_cm-1": 204, "symmetry": "Bg", "relative_intensity": null, "raman_active": true, "kinetic_energy": "S 100%", "motion": "stretches Sn–S"}, {"frequency_cm-1": 211, "symmetry": "Ag", "relative_intensity": null, "raman_active": true, "kinetic_energy": "S 100%", "motion": "stretches Sn–S"}, {"frequency_cm-1": 244, "symmetry": "Au (∥ b)", "relative_intensity": 10, "raman_active": false, "kinetic_energy": "S 80%, Sn 20%", "motion": "stretches Sn–S"}, {"frequency_cm-1": 252, "symmetry": "Bg", "relative_intensity": null, "raman_active": true, "kinetic_energy": "S 100%", "motion": "stretches Hf–S"}, {"frequency_cm-1": 266, "symmetry": "Bu (⊥ b)", "relative_intensity": 4, "raman_active": false, "kinetic_energy": "S 92%", "motion": "stretches Sn–S and Hf–S"}, {"frequency_cm-1": 271, "symmetry": "Ag", "relative_intensity": null, "raman_active": true, "kinetic_energy": "S 100%", "motion": "stretches Hf–S"}, {"frequency_cm-1": 305, "symmetry": "Ag", "relative_intensity": null, "raman_active": true, "kinetic_energy": "S 100%", "motion": "stretches Sn–S"}, {"frequency_cm-1": 306, "symmetry": "Bu (⊥ b)", "relative_intensity": 3, "raman_active": false, "kinetic_energy": "S 73%, Hf 16%", "motion": "stretches Hf–S"}, {"frequency_cm-1": 329, "symmetry": "Bu (⊥ b)", "relative_intensity": 7, "raman_active": false, "kinetic_energy": "S 70%, Sn 21%", "motion": "stretches Sn–S and Hf–S"}, {"frequency_cm-1": 334, "symmetry": "Ag", "relative_intensity": null, "raman_active": true, "kinetic_energy": "S 100%", "motion": "stretches Hf–S"}]}, "structure": {"cell": {"a": 6.377, "b": 3.636, "c": 5.933, "beta": 91.24}, "sites": [["Hf", "1a", 0, 0, 0], ["Sn", "1e", 0.5, 0.5, 0], ["S", "2m", 0.3311, 0, 0.7555], ["S", "2n", 0.1645, 0.5, 0.2454]], "relaxed_in": "r²SCAN+rVV10", "starting_structure": "a calculated one from the Alexandria database"}, "ground_state": {"method": "r²SCAN+rVV10", "program": "dft", "energy_above_hull_meV_per_atom": 60, "magnetic_order": "none"}, "notes_on_the_results": {"notes": ["The second strongest line, at 174 cm⁻¹, is 97% as strong as the strongest, so a small error could make them change places.", "The Born charges, as means over directions and each element's atoms, are 5.10 for Hf, 3.98 for Sn and −2.27 for S. A line's dipole needn't follow from the mean Born charges, since their principal values run from 1.98 to 7.08 for Hf, from 1.57 to 5.65 for Sn and from −3.52 to −0.66 for S.", "The remaining notes are on the crystal's structure and ground state.", "In r²SCAN+rVV10, a gap as narrow as this crystal's is often half the real one, or less."]}, "run_times": {"this_property": ["r²SCAN+rVV10 finite-difference Γ-point phonons with their ground state (6 atoms, 168 k-points): 68 s on 16 vCPUs (Intel Xeon).", "r²SCAN DFPT permittivity and Born charges with their ground state (6 atoms, 168 k-points, further k-points of its own for the field's response): 31 s on 16 vCPUs (AMD EPYC).", "Together these used 26 vCPU-minutes."]}}